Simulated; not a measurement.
{"formula": "TlReCl6", "space_group": "C2/c", "property": "magnetic ground state among collinear orders", "method": {"name": "r²SCAN+rVV10", "program": "dft", "known_error": "On oxides and halides that come out as metals without a U in our tests, it told rightly whether a magnet has a net moment or is an antiferromagnet in 25 of 44, and gave moments to 32 of 38 that have no magnetic order. Its competing phases and elements may have used any of our builds. Put on one zero, their energies agreed within 0.13 meV per atom in nine of ten, but about one magnetic run in fifty ended in another state."}, "notes": ["The moments are spins alone, and a site's is that within a sphere whose radius is about 0.4 of its atom's shortest bond. That holds only a third to three quarters of a 4d or 5d ion's spin.", "A label such as Cl2 counts that element's sites, in the structure's order.", "The values with spin–orbit coupling rest on a further run, with no atom moved and the spins started along c. All the others leave it out.", "The polarisation is averaged over about 0.1 eV.", "Without a U, r²SCAN+rVV10 can turn an insulating oxide or halide with moments into a metal.", "The magnetic orders were compared without spin–orbit coupling, which is strong on Re, and can change which is lowest.", "r²SCAN+rVV10 can give a metal moments that are too large, or that the real one lacks, and can choose the wrong order."], "caution": "Some of these results are doubtful; see the notes after them.", "structure": {"cell": {"a": 9.835, "b": 8.009, "c": 10.695, "beta": 86.64}, "sites": [["Tl", "4e", 0, 0.0158, 0.25], ["Re", "4c", 0.25, 0.25, 0], ["Cl", "8f", 0.0368, 0.3297, 0.0802], ["Cl", "8f", 0.1847, 0.2932, 0.7959], ["Cl", "8f", 0.18, 0.0262, 0.4949]], "relaxed_in": "r²SCAN+rVV10", "starting_structure": "a calculated one from the Alexandria database"}, "values": {"magnetic_order": "ferromagnetic", "kind_of_order_is_decided_in_this_method": true, "net_moment_μB_per_formula_unit": 2.0, "magnetisation_T": 0.11, "site_moments_μB": {"Tl": -0.03, "Re": 1.28, "Cl2": 0.04}, "spin_polarisation_at_fermi_level_percent": 100, "whole_band_gap_of_the_insulating_spin_eV": 1.62, "with_spin_orbit": {"sizes_of_spin_moments_μB": {"Re": 1.23}, "net_spin_moment_μB_per_formula_unit": 1.94}, "without_it_on_the_same_k_points": {"sizes_of_spin_moments_μB": {"Re": 1.28}, "net_spin_moment_μB_per_formula_unit": 2.0}, "list_of_orders": [{"order": "parallel spins", "energy_meV_per_magnetic_atom": 0}, {"order": "spins opposed in none of the Re–Re pairs at 6.34 Å, half at 6.68 Å and half at 7.05 Å", "energy_meV_per_magnetic_atom": 19.1}, {"order": "spins opposed in 1/4 of the Re–Re pairs at 6.34 Å, 1/4 at 6.68 Å and none at 7.05 Å", "energy_meV_per_magnetic_atom": 19.7}, {"order": "spins opposed in none of the Re–Re pairs at 6.34 Å, all at 6.68 Å and all at 7.05 Å", "energy_meV_per_magnetic_atom": 33}, {"order": "spins opposed in all of the Re–Re pairs at 6.34 Å, none at 6.68 Å and all at 7.05 Å", "energy_meV_per_magnetic_atom": 37}]}, "ground_state": {"method": "r²SCAN+rVV10", "program": "dft", "energy_above_hull_meV_per_atom": 8}, "notes_on_the_results": {"notes": ["By their coarse meshes of k-points, the list's energies can be several meV off.", "The crystal's relaxation moved far from the starting structure.", "This is the lowest state found from 17 collinear starts. The list's distances and energies, per Re, are from rougher runs with fewer k-points, on the structure relaxed from parallel spins. With the two compared states relaxed and with the full k-points, the best other state of short period (spins opposed in none of the pairs at 6.34 Å, all at 6.68 Å and all at 7.05 Å) lies 30 meV per Re higher. An order that turns over less often, as with two layers up and two down, or unevenly, as with one spin in four, lies closer to parallel spins, at +17.7 meV per Re with the full k-points, but isn't counted as the best other state. At least one more order whose period is longer than the shortest in its direction lies closer too, and isn't counted either. The list leaves out further states, from +37 up.", "It is a half-metal, with its gap in the minority spin."]}}